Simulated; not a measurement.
{"material": "amorphous SiO₂/largely crystalline HfO₂ with an oxide layer of 75% Ag and 25% C", "family": "dipole layers between amorphous silica and largely crystalline hafnia", "design": {"dopant": "C", "codopant": "Ag", "share": 75}, "added_cations_1e14_per_cm2": {"Ag": 5.44, "C": 1.81}, "method": "Learned potentials made this structure. NEP89 quenched the two films, and PET-MAD relaxed them, and then, with every mass set to 25 u, melted the middle of the stack at 5000 K, held it at 3200 K for 4.5 ps, cooled it to 1400 K in 9 ps and then to 100 K, and relaxed it. r²SCAN at 500 eV (PAW, Γ point, dipole correction) then relaxed it for up to 12 steps, towards 0.12 eV/Å. Atoms tagged 0 stayed where the potentials put them, and those tagged 2 moved as one body. The undoped stacks' and crystalline oxides' values were calculated beforehand in the DFT code, with the same PAW files. A threshold shift is the vacuum step of a blank, which is the same stack with a layer of HfO₂, less this stack's. In trials with C alone, no chain of bonds joined the silica to the hafnia in 12 of 16 cells. The shift of such a cell is that of two separate faces with the oxide between them, and not of a bonded gate stack. About half of the carbon was free CO₂.", "check_against_measurements": "This method missed its check: for six elements, differences between mean shifts were 0.32 V off, where 0.25 was allowed and predicting no change gives 0.44. That supports a large change's direction, and not its size. The other quantities are unchecked. No measured shift was compared for Ag. No measured shift was compared for C.", "limits": "There is no silicon channel, gate metal or fixed charge, and the layer was put at the interface by hand. The potentials have no explicit long-range electrostatics. PET-MAD's energies favour large dipoles more than r²SCAN's do, so it probably exaggerates differences between layers. The slab's free faces can set its gap. The melt's height is fixed by an assumed volume for each oxide, which the added thickness mostly repeats.", "note": "This is one small glass. Its step scatters from glass to glass by 0.6 to 1.2 V, depending on the layer, so only the mean of many is a prediction. A state's shares are as the DFT code divides it among the atoms, and another division would give other shares.", "zero_of_the_shifts": "The blank only adds HfO₂ to HfO₂, which should shift nothing, yet its vacuum step lies 0.26 ± 0.05 V from that of the stack with no layer, for an unknown cause. So the zero of these shifts is unsure by about that much, and those from the blank were mostly more negative than the measured ones.", "threshold_shift_of_all_cells_V": {"mean": -0.906, "standard_error": 0.093, "cells": 125, "mean_from_the_stack_with_no_layer": -0.631}, "r2SCAN": {"vacuum_step_hafnia_less_silica_eV": 0.027, "slab_gap_eV": 1.936, "highest_filled_state_shares": {"O": 0.53, "Si": 0.0, "Hf": 0.03, "Ag": 0.44, "C": 0.0}, "lowest_empty_state_shares": {"O": 0.37, "Si": 0.01, "Hf": 0.04, "Ag": 0.56, "C": 0.02}, "threshold_shift_V": -1.884, "largest_force_left_eV_per_angstrom": 1.585, "dopants": {"Ag": {"effective_coordination_number": 2.67, "oxygen_bond_angstrom": 2.29, "share_of_its_oxygens_on_Si": 0.2, "share_of_its_oxygens_on_Hf": 0.67}, "C": {"effective_coordination_number": 2.45, "oxygen_bond_angstrom": 1.237, "share_of_its_oxygens_on_Si": 0.2, "share_of_its_oxygens_on_Hf": 0.2}}, "Si_O_Si_bridges": 48, "oxygens_on_one_Si": 1, "O_O_bonds": 0}, "structure_from_the_learned_potentials": {"cell_angstrom": [10.5, 10.5, 29.0], "elements": "O O Si O Si O O O O O Si Si O O O O O O O Si O O Si O O O O O Si O O O O Si O Si O Si O O Si O O O Si O O O Si O Si Si Si Si Si O O O O O O O O O Si Si Si Si O Si O Si Hf O O O Hf Hf O O O O O O Hf Hf O O O O O O O O O O O O O O O Hf Hf O O Hf Hf O O Hf Hf O O O Hf O O Hf Hf Hf O Hf O O O O O Hf O O Hf Hf O Hf O O O O Hf Hf O O Hf Hf Ag Ag Ag O Ag Ag O O O C C O O Ag O", "tags": "000100110111100000111011001101010000010101100100101111111100111110000000112212212121222121111221222222112111122221221122112121122211211112121112111111111111111", "positions_angstrom": [[3.497, 2.172, 6.258], [4.709, 10.22, 8.585], [0.591, 2.062, 8.62], [7.472, 2.575, 9.387], [2.102, 1.363, 6.268], [1.678, 7.81, 5.16], [0.651, 2.086, 10.233], [4.528, 1.382, 12.834], [9.574, 1.588, 8.276], [8.609, 0.387, 10.439], [7.004, 4.072, 9.743], [9.626, 5.133, 11.308], [5.782, 4.084, 10.784], [1.025, 2.388, 5.602], [9.637, 4.157, 6.351], [4.038, 8.484, 5.812], [7.383, 0.137, 8.227], [5.687, 0.768, 6.418], [5.202, 9.369, 12.721], [4.498, 4.894, 11.362], [10.418, 5.927, 10.137], [10.448, 8.305, 8.893], [4.632, 1.02, 9.568], [8.232, 4.697, 10.626], [1.365, 6.654, 7.54], [8.922, 6.267, 7.971], [8.398, 7.561, 10.297], [2.347, 7.845, 9.812], [2.509, 8.99, 5.918], [9.036, 9.147, 12.364], [2.26, 10.498, 5.393], [3.578, 3.727, 12.004], [4.19, 7.248, 8.189], [8.236, 1.189, 9.095], [9.948, 6.637, 5.625], [6.011, 10.142, 7.559], [7.526, 5.428, 5.931], [3.84, 7.181, 9.77], [5.747, 3.474, 6.332], [4.831, 7.892, 10.834], [4.978, 2.168, 6.872], [9.352, 6.367, 12.465], [10.389, 3.875, 11.994], [4.911, 2.234, 8.515], [9.001, 5.64, 6.479], [6.972, 7.488, 12.536], [5.216, 6.1, 6.293], [1.629, 1.094, 7.816], [0.404, 2.31, 11.812], [0.963, 3.523, 7.98], [5.324, 7.653, 12.46], [9.532, 7.014, 9.259], [5.679, 0.34, 12.263], [3.346, 2.134, 11.98], [8.42, 7.699, 11.914], [3.721, 5.6, 10.132], [4.837, 6.03, 12.444], [1.819, 1.991, 12.557], [6.573, 4.87, 8.385], [2.074, 9.091, 7.471], [7.238, 0.576, 12.748], [5.774, 0.675, 10.674], [9.833, 1.271, 12.484], [3.359, 1.453, 10.481], [8.665, 0.222, 12.029], [6.244, 4.941, 6.778], [4.938, 7.596, 6.82], [1.471, 7.997, 8.466], [6.199, 8.6, 7.092], [1.042, 6.544, 5.941], [1.518, 5.007, 5.658], [0.704, 3.779, 6.377], [9.809, 9.003, 19.692], [1.024, 0.999, 15.953], [6.334, 6.535, 22.025], [9.834, 4.012, 21.835], [6.399, 3.797, 19.613], [8.084, 5.42, 22.317], [8.079, 9.299, 23.771], [8.037, 7.918, 20.072], [6.334, 4.011, 21.833], [8.121, 2.628, 20.043], [2.833, 6.534, 22.026], [4.388, 6.858, 16.259], [4.583, 5.42, 22.317], [1.082, 0.172, 22.303], [8.086, 6.86, 23.837], [8.084, 10.411, 20.201], [9.832, 1.291, 22.017], [4.587, 7.87, 19.943], [8.092, 5.18, 20.17], [9.884, 2.399, 18.106], [4.608, 5.139, 20.139], [4.581, 9.3, 23.775], [4.583, 6.859, 23.84], [1.042, 5.161, 20.084], [6.33, 9.263, 21.821], [4.581, 4.046, 23.786], [9.833, 6.537, 22.015], [4.581, 1.604, 23.832], [9.834, 9.266, 21.819], [6.334, 8.009, 23.407], [4.574, 6.459, 18.47], [4.503, 10.392, 20.095], [2.833, 9.26, 21.821], [8.035, 6.539, 18.63], [9.883, 3.808, 19.716], [1.071, 2.627, 20.018], [4.688, 1.237, 16.257], [1.082, 5.42, 22.316], [9.834, 8.008, 23.402], [1.084, 4.046, 23.788], [1.082, 1.603, 23.834], [2.851, 5.156, 18.197], [2.833, 8.009, 23.408], [2.832, 1.287, 22.015], [9.805, 10.43, 18.235], [4.405, 1.087, 18.186], [9.833, 2.753, 23.415], [6.333, 2.753, 23.413], [6.343, 5.234, 18.175], [1.051, 1.186, 18.591], [8.082, 4.046, 23.789], [9.747, 5.137, 18.146], [2.831, 4.01, 21.832], [2.713, 10.315, 18.115], [9.69, 7.632, 18.158], [4.581, 0.171, 22.301], [1.078, 6.859, 23.837], [6.332, 1.287, 22.019], [8.131, 1.2, 18.612], [2.859, 3.78, 19.629], [8.082, 1.604, 23.836], [2.822, 8.997, 19.709], [1.04, 7.897, 19.843], [2.841, 7.63, 18.179], [6.375, 7.716, 18.14], [1.082, 9.299, 23.774], [1.042, 6.466, 18.282], [8.083, 0.174, 22.302], [4.717, 2.658, 19.52], [1.0, 6.706, 16.237], [6.287, 9.103, 19.685], [2.833, 2.753, 23.411], [10.4, 6.453, 14.559], [4.718, 9.909, 15.198], [5.558, 3.365, 16.036], [5.698, 5.585, 14.975], [7.826, 6.031, 15.165], [2.377, 8.551, 16.137], [4.943, 7.628, 14.278], [6.912, 2.671, 17.818], [10.19, 2.625, 14.979], [0.363, 1.813, 15.455], [5.008, 6.645, 15.188], [1.095, 10.415, 20.178], [6.366, 0.097, 18.29], [8.555, 3.876, 16.683], [2.677, 2.347, 18.123]]}, "structure_after_r2SCAN": {"cell_angstrom": [10.5, 10.5, 29.0], "elements": "O O Si O Si O O O O O Si Si O O O O O O O Si O O Si O O O O O Si O O O O Si O Si O Si O O Si O O O Si O O O Si O Si Si Si Si Si O O O O O O O O O Si Si Si Si O Si O Si Hf O O O Hf Hf O O O O O O Hf Hf O O O O O O O O O O O O O O O Hf Hf O O Hf Hf O O Hf Hf O O O Hf O O Hf Hf Hf O Hf O O O O O Hf O O Hf Hf O Hf O O O O Hf Hf O O Hf Hf Ag Ag Ag O Ag Ag O O O C C O O Ag O", "tags": "000100110111100000111011001101010000010101100100101111111100111110000000112212212121222121111221222222112111122221221122112121122211211112121112111111111111111", "positions_angstrom": [[3.497, 2.172, 6.258], [4.709, 10.22, 8.585], [0.591, 2.062, 8.62], [7.45, 2.562, 9.36], [2.102, 1.363, 6.268], [1.678, 7.81, 5.16], [0.66, 2.069, 10.228], [4.566, 1.42, 12.817], [9.574, 1.588, 8.276], [8.625, 0.409, 10.439], [6.992, 4.054, 9.73], [9.63, 5.112, 11.233], [5.782, 4.078, 10.78], [1.025, 2.388, 5.602], [9.637, 4.157, 6.351], [4.038, 8.484, 5.812], [7.383, 0.137, 8.227], [5.687, 0.768, 6.418], [5.228, 9.397, 12.669], [4.498, 4.894, 11.355], [10.424, 5.919, 10.079], [10.448, 8.305, 8.893], [4.643, 1.02, 9.571], [8.243, 4.667, 10.566], [1.365, 6.654, 7.54], [8.922, 6.267, 7.971], [8.359, 7.583, 10.23], [2.342, 7.838, 9.808], [2.509, 8.99, 5.918], [9.007, 9.142, 12.317], [2.26, 10.498, 5.393], [3.571, 3.731, 11.991], [4.19, 7.248, 8.189], [8.236, 1.189, 9.095], [9.948, 6.637, 5.625], [6.011, 10.142, 7.559], [7.526, 5.428, 5.931], [3.83, 7.173, 9.766], [5.747, 3.474, 6.332], [4.791, 7.884, 10.845], [4.978, 2.168, 6.872], [9.298, 6.365, 12.315], [10.397, 3.875, 11.943], [4.911, 2.234, 8.515], [9.001, 5.64, 6.479], [6.941, 7.49, 12.483], [5.216, 6.1, 6.293], [1.629, 1.094, 7.816], [0.416, 2.306, 11.804], [0.963, 3.523, 7.98], [5.303, 7.662, 12.453], [9.525, 7.024, 9.244], [5.703, 0.364, 12.255], [3.354, 2.134, 11.977], [8.369, 7.709, 11.846], [3.718, 5.592, 10.12], [4.822, 6.017, 12.451], [1.828, 1.992, 12.54], [6.573, 4.87, 8.385], [2.074, 9.091, 7.471], [7.255, 0.613, 12.749], [5.796, 0.693, 10.662], [9.84, 1.281, 12.493], [3.368, 1.442, 10.482], [8.672, 0.23, 12.027], [6.244, 4.941, 6.778], [4.938, 7.596, 6.82], [1.471, 7.997, 8.466], [6.199, 8.6, 7.092], [1.042, 6.544, 5.941], [1.518, 5.007, 5.658], [0.704, 3.779, 6.377], [8.921, 8.801, 19.326], [0.076, 1.06, 15.647], [5.442, 6.314, 21.666], [8.942, 3.792, 21.476], [5.488, 3.557, 19.316], [7.191, 5.199, 21.958], [7.187, 9.078, 23.412], [7.165, 7.703, 19.758], [5.442, 3.79, 21.474], [7.228, 2.394, 19.68], [1.941, 6.314, 21.668], [3.796, 6.484, 15.811], [3.691, 5.2, 21.958], [0.19, -0.048, 21.944], [7.194, 6.639, 23.478], [7.2, 10.193, 19.821], [8.94, 1.071, 21.658], [3.729, 7.646, 19.608], [7.217, 4.932, 19.83], [8.966, 2.202, 17.738], [3.71, 4.918, 19.78], [3.689, 9.079, 23.416], [3.691, 6.639, 23.481], [0.148, 4.943, 19.713], [5.438, 9.042, 21.463], [3.689, 3.825, 23.427], [8.941, 6.317, 21.656], [3.689, 1.384, 23.473], [8.941, 9.045, 21.461], [5.442, 7.789, 23.049], [3.718, 6.231, 18.138], [3.628, 10.177, 19.72], [1.941, 9.04, 21.462], [7.133, 6.314, 18.351], [8.981, 3.588, 19.353], [0.168, 2.405, 19.65], [3.802, 1.06, 15.919], [0.19, 5.2, 21.957], [8.941, 7.787, 23.043], [0.192, 3.826, 23.429], [0.19, 1.383, 23.475], [1.969, 4.951, 17.84], [1.941, 7.788, 23.049], [1.94, 1.066, 21.657], [8.919, 10.22, 17.865], [3.54, 0.901, 17.87], [8.941, 2.533, 23.056], [5.44, 2.532, 23.054], [5.47, 4.98, 17.868], [0.164, 0.976, 18.221], [7.19, 3.825, 23.431], [8.857, 4.937, 17.77], [1.939, 3.79, 21.473], [1.844, 10.124, 17.763], [8.752, 7.432, 17.754], [3.689, -0.05, 21.942], [0.186, 6.638, 23.478], [5.44, 1.067, 21.66], [7.238, 0.976, 18.255], [1.954, 3.568, 19.282], [7.19, 1.383, 23.477], [1.962, 8.795, 19.356], [0.157, 7.685, 19.439], [2.036, 7.422, 17.832], [5.51, 7.482, 17.801], [0.189, 9.078, 23.415], [0.208, 6.26, 17.966], [7.19, -0.047, 21.943], [3.79, 2.426, 19.249], [0.302, 6.724, 15.999], [5.406, 8.877, 19.341], [1.941, 2.532, 23.052], [10.233, 6.498, 14.16], [4.221, 9.72, 15.036], [4.759, 3.145, 15.693], [5.832, 5.797, 15.025], [7.882, 6.593, 15.646], [1.768, 8.502, 15.794], [4.804, 7.672, 14.21], [5.902, 2.394, 17.531], [9.816, 3.157, 14.943], [-0.301, 2.116, 15.301], [4.81, 6.596, 15.053], [0.202, 10.192, 19.802], [5.48, -0.153, 17.915], [7.436, 3.725, 16.408], [1.794, 2.154, 17.771]]}, "run_times": ["melt and quench of 2 cells with the learned potential PET-MAD, 64 runs (159 atoms): 2,135 to 7,452 s each on 4 vCPUs (AMD EPYC, Intel Xeon).", "r²SCAN relaxation, 126 runs (159 atoms): 114 to 886 s each on 16 vCPUs (AMD EPYC, Intel Xeon).", "HSE06 single point, 4 runs (159 atoms): 567 to 666 s each on 16 vCPUs (AMD EPYC, Intel Xeon)."]}